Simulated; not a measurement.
{"formula": "Sc6IrGa2", "space_group": "Immm", "property": "magnetic ground state among collinear orders", "method": {"name": "r²SCAN", "program": "dft", "known_error": "On metals with no moment on V to Ni or in an f shell in our tests, it told rightly whether a magnet has a net moment or is an antiferromagnet in 4 of 7, gave moments to 7 of 18 that have no magnetic order, and made weak magnets' moments several times too large. Its competing phases and elements may have used any of our builds. Put on one zero, their energies agreed within 0.13 meV per atom in nine of ten, but about one magnetic run in fifty ended in another state."}, "notes": ["The moments are spins alone, and a site's is that within a sphere whose radius is about 0.4 of its atom's shortest bond.", "A label such as Sc3 counts that element's sites, in the structure's order.", "The values with spin–orbit coupling rest on a further run, with no atom moved and the spins started along c. All the others leave it out.", "The polarisation is averaged over about 0.1 eV.", "This is the lowest state found from seven collinear starts."], "caution": "Some of these results are doubtful; see the notes after them.", "structure": {"cell": {"a": 8.87, "b": 9.017, "c": 9.186}, "sites": [["Sc", "8l", 0, 0.3295, 0.2793], ["Sc", "8m", 0.1749, 0, 0.2592], ["Sc", "8n", 0.1856, 0.2627, 0], ["Ir", "2a", 0, 0, 0], ["Ir", "2d", 0.5, 0, 0.5], ["Ga", "4e", 0.3502, 0, 0], ["Ga", "4h", 0, 0.1349, 0.5]], "relaxed_in": "r²SCAN", "starting_structure": "a calculated one from the Alexandria database"}, "values": {"magnetic_order": "ferromagnetic", "kind_of_order_is_decided_in_this_method": false, "net_moment_μB_per_formula_unit": 0.29, "magnetisation_T": 0.018, "site_moments_μB": {"Sc3": 0.06, "Ir2": -0.04}, "spin_polarisation_at_fermi_level_percent": 12, "with_spin_orbit": {"net_spin_moment_μB_per_formula_unit": 0.21}, "without_it_on_the_same_k_points": {"net_spin_moment_μB_per_formula_unit": 0.24}}, "ground_state": {"method": "r²SCAN", "program": "dft", "energy_above_hull_meV_per_atom": 76}, "notes_on_the_results": {"notes": ["Its moments are too faint for the states to be ranked, so the kind of order isn't decided.", "DFT often gives a metal weak moments that the real one lacks, so this one's may not be real."]}}